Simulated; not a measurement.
{"formula": "Ba3SrTa2O9", "space_group": "P6_3/mmc", "property": "barrier to an ion's migration", "of": {"ion": "Ba", "charge": 2, "mechanism": "vacancy", "path": "the easiest"}, "method": {"name": "r²SCAN in a supercell, on paths from nudged elastic bands in the learned potential PET-MAD", "program": "The DFT code, with UPET 0.3.1 and ASE 3.30 for the paths", "known_error": "For doubly charged ions in crystals without moments we have compared only four barriers with measurements, which plain r²SCAN missed by 0.1 to 0.3 eV, three of them too low."}, "notes": ["The barrier is the least energy, above the lowest form of one isolated vacancy, at which the hops that were found join into an endless path. The energy to make the vacancy, its binding to other defects, and zero-point motion are left out.", "The supercell has 90 atoms and repeats every 10.4 Å, with the crystal's lattice held. The vacancy is made by removing Ba²⁺, against a uniform background charge, so no polaron goes with it.", "The potential's own figures come from structures that the learned potential PET-MAD relaxed and DFT didn't. The potential was trained on r²SCAN, and has no notion of charge.", "Within one search, any second potential only recalculates the energies, with no atom moved, and its figures aren't given here.", "An element's sites are numbered in the order in which the structure lists them.", "The search follows a limited number of forms and hops, and can miss a lower path.", "Fixed settings of the search for hops, unless a run says otherwise: BFGS relaxes the defect's forms to 0.015 eV/Å or for 150 steps, whichever comes first. Each hop is first relaxed halfway along, in up to 5 of the roomiest ways past the atoms in between. Only hops that may bear on a barrier, and a few more, get a band, by one of those ways. Another way gets one only if its middle lies below that band's top, so a lower way can be missed. A band starts with 5 to 9 images between its ends, and has springs of 1 eV/Å² and the improved tangent. FIRE moves it to 0.3 eV/Å or for 25 steps, and then, with its top image climbing and looser limits for the others, to 0.04 eV/Å or for 80 steps. A band that passes a resting place is split there. A top image that hasn't settled is then moved on its own, by BFGS. A hop is given up if its ends relax to other places, if over 0.12 eV/Å is left on its top image, or if an atom jumps over 2.2 Å between images. In a larger cell BFGS relaxes each form and saddle to 0.01 eV/Å or for 110 steps, with a saddle kept from moving along its unstable mode, or along its band if none is found. It counts as lost there if its fastest atom's distance to one of its 4 nearest neighbours changes by over 0.3 Å. Any band still running 120 minutes into the search is stopped, and so is any relaxation at 180 minutes.", "Fixed settings of the denser bands in PET-MAD: up to 12 hops that still have no saddle, and may decide the easiest path or the barrier that was asked for, get such bands from two starts, and keep the lower. Those have 7 to 35 images between their ends, whatever number the run has set, and springs of 5 eV/Å². FIRE moves them whole for up to 250 steps, and only then do their top images climb, by BFGS. They are given up 220 minutes into the search, and in this potential the search's other two limits on time are 180 minutes longer than usual.", "Fixed settings of DFT's correction of a hop: it takes up to 10 quasi-Newton steps, which start from the potential's force constants and move no atom over 0.2 Å. They end once the next is predicted to change the energy by under 0.02 eV, or 0.06 after the last that is allowed, and that change is added. A saddle whose first forces reach 0.15 eV/Å (rms) is also tested by a step off it, if any step is left.", "The values leave out spin–orbit coupling.", "The remaining notes are on the crystal's structure and ground state.", "A real form can lie above another if it is made at high pressure or temperature. DFT can also misrank two forms, as r²SCAN puts rutile above anatase, and hcp Co above bcc.", "In a wide-gap oxide of Ti, V, Nb, Ta, Mo or W, the gap in r²SCAN is typically 0 to 15% below the measured edge of absorption, by our tests."], "caution": "Some of these results are doubtful; see the notes after them.", "structure": {"cell": {"a": 6.025, "c": 15.852}, "sites": [["Ba", "2b", 0, 0, 0.25], ["Ba", "4f", "1/3", "2/3", 0.1237], ["Sr", "2a", 0, 0, 0], ["Ta", "4f", "1/3", "2/3", 0.6564], ["O", "6h", 0.5178, 0.0356, 0.25], ["O", "12k", 0.1731, 0.3462, 0.6021]], "relaxed_in": "r²SCAN", "starting_structure": "a calculated one from the Materials Project"}, "values": {"barrier_eV": 2.03, "path_crosses_the_crystal": "in the ab plane", "hops_calculated_in_DFT": [{"between": "Ba2 and Ba1", "length_Å": 4.01, "saddle_above_the_lowest_form_eV": 2.03}], "neighbours_of_the_moving_ion": {"at_the_limiting_saddle": "4 O at 2.42 to 2.72 Å, 3 more O at 3.12 to 3.25 Å and 3 Ta at 3.31 to 3.62 Å", "nearest_other_atom_there": "O at 3.53 Å", "nearest_O_there_had_they_not_moved": "1.91 to 2.43 Å", "nearest_O_when_it_is_on_its_lattice_site": "12 at 2.96 to 3.02 Å"}, "by_the_learned_potential_alone": {"barrier_without_size_correction_eV": null, "energies_along_the_limiting_hop_without_size_correction_eV": [0.0, 0.23, 0.69, 1.37, 2.02, 1.55, 1.07, 0.8, 0.66], "limiting_hop_bows_by_Å": 0.3}}, "ground_state": {"method": "r²SCAN", "program": "dft", "energy_above_hull_meV_per_atom": 15, "magnetic_order": "none"}, "notes_on_the_results": {"notes": ["In PET-MAD the perfect supercell is slightly unstable: relaxed from small random shifts, its atoms end up to 0.32 Å from their sites, and its energy falls by 7.7 meV per atom, or 0.70 eV in all. The hops are those of the distorted supercell, with one of each kind standing for the rest.", "As the potential relaxes it in this supercell, without DFT, the vacancy is lowest at Ba2. It is 0.66 eV higher at Ba1.", "For the vacancy, DFT's energy is that of a structure which the potential relaxed and DFT didn't, since DFT's forces on it were already small.", "The barrier isn't corrected for the strain between the defect and its periodic copies, which is often worth 0.1 eV. The potential's correction, from a cell of 270 atoms (18.1 Å), wasn't applied, since its energies shift there against each other by up to 0.27 eV, which is more than strain would explain, so the cell's size may matter more than usual. With the larger cell's energies, the potential's own barrier would go from 2.02 to 2.30 eV. No elastic band was run there, and its forms and saddles were only relaxed again, so one of them may have turned into another. By a sum over point charges, the charge's interaction with its copies makes the barrier too high by about 0.7 eV divided by the static permittivity, which wasn't calculated.", "On the potential's vacancy and saddle, r²SCAN found forces of 0.06 eV/Å (rms). Relaxing the saddle in r²SCAN moved atoms by up to 0.09 Å. That took 1 step for the saddle.", "Of 5 candidate hops, the potential has a finished band for 4. The search dropped 1 of the 5 beforehand, for lying over about 5 eV halfway or for sliding to another resting place. With no correction for the cell's size, it has the limiting hop's top at 2.02 eV. The lowest hops that this calculation left to the potential are one from Ba2 to Ba2, of 4.00 Å along c, with its top at 1.67 eV; one from Ba2 to Ba2, of 5.24 Å, at 2.61 eV; one from Ba2 to Ba2, of 6.02 Å along a, at 5.29 eV.", "Joining hops into one network in all three directions takes 2.52 eV, by a calculation that rests partly on structures which only the potential relaxed.", "The potential's own barrier has no value, since the vacancy's forms shift against each other by 0.22 eV between supercells of 90 and 270 atoms. Taken as they stand, its energies give 2.02 eV in this supercell.", "The remaining notes are on the crystal's structure and ground state.", "The crystal lies 15 meV per atom above another structure of this formula, a measured one (COD 2020162) in space group P6_3/m."]}, "run_times": {"this_property": ["The learned potential PET-MAD, relaxations and nudged elastic bands for a vacancy's hops, then single points of the smaller cell in PET-OMat (89 atoms, at least 4 paths, minima and saddles relaxed again with 269 atoms): 21 min on 16 vCPUs (AMD EPYC).", "The learned potential PET-MAD, finite-difference Hessian to precondition DFT's steps, 2 runs (89 atoms): 2.6 min each on 4 vCPUs (AMD EPYC).", "r²SCAN single point, 3 runs (89 atoms, 1 k-point, charged cell): 35 to 36 s each on 4 vCPUs (AMD EPYC), summing to 1.8 min.", "Together these used 6.0 vCPU-hours."]}}